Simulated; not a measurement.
{"formula": "Pr2AlGe6", "space_group": "C2/m", "property": "plasma frequency and Fermi velocity", "method": {"name": "r²SCAN", "program": "Our DFT code and BoltzTraP2 26.3.1", "known_error": "In our tests on 28 metals, its plasma frequencies missed the measured ones by 13% in the median and were mostly too high, most of all in the magnets Fe and FeSn, at 1.7 and 2.6 times the measured."}, "notes": ["BoltzTraP2 interpolated the bands from 1145 irreducible k-points. The sums over the Fermi surface are at 300 K, without spin–orbit coupling. The plasma frequency is Drude's, unscreened. All electrons are taken to have one mean free path λ, which isn't calculated. Correlations that make electrons heavier are left out.", "The remaining notes are on the crystal's structure and ground state.", "Pr is calculated as trivalent, with its 4f electrons held in the core, so their moment and levels are left out. Its PAW file is pslibrary's, regenerated with an added f projector that was set by agreement with VASP."], "values": {"plasma_frequency_eV": 3.02, "rms_fermi_velocity_1e5_m_per_s": 5.66, "resistivity_times_mean_free_path_1e-16_ohm_m2": 33.9, "lowest_plasma_frequency_eV": 1.99, "highest_plasma_frequency_eV": 3.6, "resistivity_times_mean_free_path_along_best_axis_1e-16_ohm_m2": 24.7, "resistivity_times_mean_free_path_along_worst_axis_1e-16_ohm_m2": 68.0}, "structure": {"cell": {"a": 8.359, "b": 8.772, "c": 10.779, "beta": 101.61}, "sites": [["Pr", "8j", 0.0867, 0.2475, 0.3361], ["Al", "4i", 0.1994, 0, 0.8054], ["Ge", "4i", 0.0705, 0, 0.1128], ["Ge", "4i", 0.1456, 0, 0.5637], ["Ge", "4i", 0.3624, 0, 0.4195], ["Ge", "4i", 0.489, 0, 0.1134], ["Ge", "8j", 0.2195, 0.2882, 0.8868]], "relaxed_in": "r²SCAN", "starting_structure": "a calculated one from the Materials Project"}, "ground_state": {"method": "r²SCAN", "program": "our DFT code", "energy_above_hull_meV_per_atom": 19, "magnetic_order_without_4f_moments": "none"}, "notes_on_the_results": {"notes": ["The plasma frequency is 3.60 eV at 2° from a, 3.22 along b and 1.99 at 2° from the normal to the ab plane, with a root mean square of 3.02. On their own k-mesh, these sums have 0.23 states per eV and atom at the Fermi level.", "The resistivity times λ is 24.7 × 10⁻¹⁶ Ω m² along a, 29.9 along b and 68.0 normal to the ab plane, with a harmonic mean of 33.9."]}, "run_times": {"this_property": ["Our DFT code, r²SCAN single point with band energies, 7 runs (18 atoms, 120 k-points): from 21 s (bands at 67 k-points) to 1.8 min (bands at 1,145 k-points) on 16 vCPUs (AMD EPYC), summing to 6.9 min.", "BoltzTraP2, band interpolation and Boltzmann transport, 4 runs (18 atoms): from 3 s (8 bands, 67 irreducible k-points) to 8 s (8 bands, 1,145 irreducible k-points) on 4 vCPUs (AMD EPYC), summing to 19 s.", "Together these used 1.9 vCPU-hours."]}}